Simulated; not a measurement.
{"formula": "Sr2AgGe", "space_group": "P2_1/m", "property": "plasma frequency and Fermi velocity", "method": {"name": "r²SCAN", "program": "The DFT code and BoltzTraP2 26.3.1", "known_error": "In our tests on 28 metals, its plasma frequencies missed the measured ones by 13% in the median and were mostly too high, most of all in the magnets Fe and FeSn, at 1.7 and 2.6 times the measured."}, "notes": ["BoltzTraP2 interpolated the bands from 630 irreducible k-points. The sums over the Fermi surface are at 300 K, without spin–orbit coupling. The plasma frequency is Drude's, unscreened. All electrons are taken to have one mean free path λ, which isn't calculated. Correlations that make electrons heavier are left out."], "values": {"plasma_frequency_eV": 2.36, "rms_fermi_velocity_1e5_m_per_s": 3.24, "resistivity_times_mean_free_path_1e-16_ohm_m2": 30.5, "lowest_plasma_frequency_eV": 1.61, "highest_plasma_frequency_eV": 3.02, "resistivity_times_mean_free_path_along_best_axis_1e-16_ohm_m2": 18.9, "resistivity_times_mean_free_path_along_worst_axis_1e-16_ohm_m2": 66.9}, "structure": {"cell": {"a": 6.229, "b": 4.71, "c": 8.839, "beta": 109.94}, "sites": [["Sr", "2e", 0.205, 0.25, 0.4312], ["Sr", "2e", 0.7136, 0.25, 0.9274], ["Ag", "2e", 0.6628, 0.25, 0.2772], ["Ge", "2e", 0.1505, 0.25, 0.7871]], "relaxed_in": "r²SCAN", "starting_structure": "a calculated one from the Alexandria database"}, "ground_state": {"method": "r²SCAN", "program": "dft", "energy_above_hull_meV_per_atom": 56, "magnetic_order": "none"}, "notes_on_the_results": {"notes": ["The plasma frequency is 3.02 eV along b, 2.24 along a and 1.61 normal to the ab plane, with a root mean square of 2.36. On their own k-mesh, these sums have 0.62 states per eV and atom at the Fermi level.", "The resistivity times λ is 18.9 × 10⁻¹⁶ Ω m² along b, 32.9 at 3° from a and 66.9 at 3° from the normal to the ab plane, with a harmonic mean of 30.5."]}, "run_times": {"this_property": ["r²SCAN single point with band energies, 5 runs (8 atoms, 200 k-points): from 12 s (bands at 92 k-points) to 19 s (bands at 630 k-points) on 16 vCPUs (AMD EPYC), summing to 75 s.", "BoltzTraP2, band interpolation and Boltzmann transport, 3 runs (8 atoms, 5 bands): from 2 s (92 irreducible k-points) to 4 s (630 irreducible k-points) on 4 vCPUs (AMD EPYC), summing to 9 s.", "Together these used 21 vCPU-minutes."]}}